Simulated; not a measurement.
{"fragment": "AlH2(acac)", "formula": "AlC5H9O2", "abbreviations": {"acac": "acetylacetonate, C5H7O2"}, "face": "Ir(111)", "about": "Part of a network of reactions for the thermal atomic layer deposition of Ir on itself. The slab was cut from the crystal at rev-vdW-DF2's lattice (a = 3.859 Å), and is 11.1 Å thick, with its lowest 67% of atoms held. In rev-vdW-DF2's tests of this slab with Cl, CO and an adatom, a finer k-mesh than the energies' moved an energy of adsorption by up to 0.02 eV (1.0%), a wider cell (where the site was the same) by 0.05 eV (2.3%), and more held layers by 0.06 eV (2.9%), where the percentages are of those energies' mean size.", "method": "Plane-wave PAW DFT. rev-vdW-DF2 made the structures and vibrations, from starts that learned potentials proposed, and r²SCAN+rVV10, optB88-vdW and RPBE are single points on those structures. optB88-vdW is close kin to rev-vdW-DF2, so their agreement shows little, and RPBE has no dispersion, so it binds large fragments too weakly. A star marks what is adsorbed. Each fragment is alone in its cell on a clean face, where a film that grows is crowded and rough. Energies are electronic, with no zero-point energy unless they say so. The slab is Ir96, with its lowest 64 atoms held, in a cell of 1.03 nm² by 30 Å, with a dipole correction. Its k-mesh is 2×2 shifted for structures and 3×3 shifted for energies, which are extrapolated from a Gaussian smearing of 0.2 eV. Each energy had a search for lower electronic states. rev-vdW-DF2's also tested for a magnet, and the other methods have spin only where it found one. Free molecules and solids were relaxed in rev-vdW-DF2 too, in cells and meshes of their own, and each method has one cutoff for them and the slab. Atoms count as bonded within 1.22 times the sum of their covalent radii plus 0.1 Å, and hollows of different stacking aren't told apart. Wavenumbers are with the slab held still, so by the reduced mass the stretch of a bond to one of its atoms is too low, by up to about half where that atom is much the lighter.", "search": "The learned potential PET-MAD relaxed 112 starts, which were made by docking it at random sites. It then tried 96 changes to the lowest. Another learned potential relaxed 144 more starts. DFT relaxed 5 of the proposed structures.", "known_errors": ["Against 9 binding energies of H, O and small molecules on Ru, Rh and Ir, derived from measurements, the mean absolute error was 0.33 eV (29% of the mean size) in rev-vdW-DF2, 0.49 (43%) in r²SCAN+rVV10, 0.33 (29%) in optB88-vdW and 0.29 (25%) in RPBE. In rev-vdW-DF2, all of them were too strong. RPBE's error is mostly that of NH₃ and two alkanes, which it binds too weakly or not at all. In rev-vdW-DF2, 7 differences between them of over 0.2 eV (0.61 on average) were 25% off, and 100% had the right sign. So rev-vdW-DF2 missed our pass mark (0.2 eV and 25%, with differences under 50% off and 85% right in sign). Trends between faces are barely tested. No measured case had a halogen, a precursor or a large ligand, or was on Mo or a compound.", "In all 26 whole reactions that were checked against tabulated enthalpies (of metal halides, carbonyls and RuO₄), all four methods put the way from the gaseous precursor to the film too far uphill, by a mean 1.6 to 1.9 eV a molecule (47% to 57% of the mean size). Their spread doesn't show this error, and how it's shared among the steps is unknown.", "A random 75 early fragments were searched again, about three times as hard and from another seed. In rev-vdW-DF2 that found a state over 0.1 eV lower (3% of a mean formation energy) in 6 of them, by at most 0.8 eV. The larger ones among them had had about 50 to 65 starts on PET-MAD, where later ones have 112."], "first_starts_that_became_something_else_on_PET-MAD": {"AlH(acac)* + H*": 60, "Al(acac)* + 2 H*": 43, "Al(CH3C(O)CC(CH3)O)* + 3 H*": 1, "AlH(CH3C(O)CC(CH3)O)* + 2 H*": 1}, "adsorption_energy_eV": {"reaction": "AlH2(acac)(g) → AlH2(acac)*", "rev-vdW-DF2": -3.81, "r²SCAN+rVV10": -4.46, "optB88-vdW": -3.71, "RPBE": -2.73, "range": "1.73 eV, 47% of their mean size (0.75 eV without RPBE)", "signs": "agree"}, "formation_energy_eV": {"reaction": "Al(solid) + 5 CH4(g) + 2 H2O(g) → AlH2(acac)* + 7.5 H2(g)", "rev-vdW-DF2": 0.43, "r²SCAN+rVV10": 0.46, "optB88-vdW": 0.18, "RPBE": 2.45, "range": "2.27 eV, 258% of their mean size (0.28 eV without RPBE)", "signs": "agree"}, "desorption": {"about": "Whole, by detailed balance with an ideal gas, assuming that every collision sticks with no barrier, on 15 sites a nm². It may react sooner. The adsorbate's atoms vibrate harmonically on a rigid slab, with imaginary modes and those under 50 cm⁻¹ raised to that, which understates the entropy of what is loosely bound.", "°C": [200, 300, 400], "rev-vdW-DF2_zero_point_change_on_adsorbing_eV": 0.04, "free_energy_of_adsorption_at_10_Pa_eV": {"rev-vdW-DF2": [-2.41, -2.13, -1.86], "r²SCAN+rVV10": [-3.06, -2.78, -2.51], "optB88-vdW": [-2.31, -2.03, -1.76], "RPBE": [-1.33, -1.05, -0.78]}, "log10_rate_constant_per_s": {"rev-vdW-DF2": [-21.8, -14.9, -10.1], "r²SCAN+rVV10": [-28.7, -20.7, -15.0], "optB88-vdW": [-20.8, -14.1, -9.4], "RPBE": [-10.3, -5.4, -2.1], "range": [18.4, 15.3, 12.9], "range_without_RPBE": [7.9, 6.6, 5.6]}}, "in_rev-vdW-DF2": {"bonded": "Al to 3 Ir; H to 1 Ir (×2)", "bonds_to_the_slab_Å": {"Al1–Ir(s)": [2.43, 2.46, 2.89], "H16–Ir(s)": [1.63], "H17–Ir(s)": [1.62]}, "own_bonds_Å": {"C2–C6": 1.49, "Al1–O7": 1.83, "C6–O7": 1.3, "C6–C8": 1.4, "C8–C10": 1.4, "C10–C11": 1.49, "Al1–O15": 1.82, "C10–O15": 1.3, "Al1–H16": 2.01}, "bader_charge_e": 1.08, "bader_charges_e": {"Al1": 2.35, "C2": 0.02, "C6": 0.72, "O7": -1.29, "C8": -0.05, "C10": 0.72, "C11": 0.01, "O15": -1.3}, "work_function_eV": {"clean": 5.75, "with_it": 3.89}, "d_band_centre_of_the_bonded_atoms_when_clean_eV": -2.13, "largest_move_of_a_slab_atom_Å": 0.18, "wavenumbers_cm-1": "30 32 39 53 98 112 132 156 165 184 261 286 363 385 398 402 412 539 550 604 623 639 648 704 787 934 936 1001 1007 1014 1018 1170 1286 1338 1347 1358 1408 1415 1426 1428 1515 1521 1966 2025 2921 2947 2999 3005 3057 3058 3120", "poses_and_their_eV_above_it_on_the_structures_mesh": [["Al to 3 Ir; H to 1 Ir (×2)", 0.0], ["Al to 3 Ir; C to 1 Ir (×2); O to 1 Ir; H to 1 Ir (×2)", 0.95], ["C to 1 Ir (×2)", 3.65], ["C to 1 Ir (×2); O to 1 Ir", 3.87], ["C to 1 Ir", 3.94]], "structure_Å": "Al1 0.00 0.00 2.07; C2 1.08 2.46 5.10; H3 1.99 1.98 5.48; H4 1.41 3.24 4.39; H5 0.52 2.93 5.92; C6 0.26 1.46 4.35; O7 0.90 0.78 3.45; C8 -1.11 1.29 4.60; H9 -1.58 1.93 5.35; C10 -1.88 0.28 4.01; C11 -3.31 0.07 4.34; H12 -3.50 -1.00 4.52; H13 -3.91 0.34 3.44; H14 -3.65 0.67 5.19; O15 -1.39 -0.53 3.12; H16 1.39 -1.40 1.72; H17 -0.65 1.92 1.65; Ir(s) 1.08 -1.04 0.16; Ir(s) -0.37 1.45 0.12; Ir(s) -1.75 -1.00 0.01"}, "notes_on_the_results": {"doubts": ["It is 3.65 eV higher in rev-vdW-DF2 in the lowest pose found with no bond past the usual limit."]}, "run_times": ["a search for a fragment's poses with the learned potential PET-MAD (113 atoms): 1,302 s on 16 vCPUs (AMD EPYC).", "relaxations with a learned potential, and not DFT (113 atoms): 23 s on one shared H100.", "rev-vdW-DF2 relaxation of a slab, 6 runs (96 to 113 atoms): 58 to 813 s each on 16 vCPUs (AMD EPYC, Intel Xeon).", "rev-vdW-DF2 single point on a slab, with a search for lower electronic states, 3 runs (96 to 113 atoms): 37 to 560 s each on 16 vCPUs (AMD EPYC).", "r²SCAN+rVV10 single point on a slab, with a search for lower electronic states, 2 runs (96 to 113 atoms): 276 to 285 s each on 16 vCPUs (AMD EPYC).", "optB88-vdW single point on a slab, with a search for lower electronic states, 2 runs (96 to 113 atoms): 70 to 91 s each on 16 vCPUs (AMD EPYC).", "RPBE single point on a slab, with a search for lower electronic states, 2 runs (96 to 113 atoms): 52 to 69 s each on 16 vCPUs (AMD EPYC).", "rev-vdW-DF2 force constants of an adsorbate by finite differences in the DFT code, 3 runs (113 atoms): 825 to 3,661 s each on 16 vCPUs (AMD EPYC, Intel Xeon)."]}